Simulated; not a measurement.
{"formula": "Li3CeU2Se6", "space_group": "C2/m", "property": "Bader charges", "method": {"name": "r²SCAN, with Bader's analysis of the density", "program": "our DFT code", "known_error": "In our tests on over 100 crystals, our DFT code's and VASP's mean charges of an element differed by 0.01 e in the median, and by about 0.3 e at most, in perchlorates, where our DFT code's match a calculation with all the electrons."}, "notes": ["A Bader charge is not an oxidation state: in a salt it's usually smaller, and in an alloy it also counts how the atoms share the space.", "Our own script averages the atoms' charges, and gives any maximum of the density on a bond between two like atoms of a non-metal or metalloid to those atoms.", "The values leave out spin–orbit coupling.", "The remaining notes are on the crystal's structure and ground state.", "r²SCAN leaves the 4f electron of trivalent Ce at the Fermi level, which can make an insulator a metal. A partly filled 4f shell has several states in r²SCAN, and a calculation can end in one that is up to 0.1 eV per atom above the lowest.", "A partly filled 5f shell has several states in r²SCAN, and a calculation can end in one that is up to 0.1 eV per atom above the lowest, with another gap and another ranking of the magnetic orders.", "The ground state's moments on uranium are the spins alone, without the orbital moments that spin–orbit coupling brings. The real moments on uranium, and their order, may be quite different, or they may vanish.", "r²SCAN puts the filled 5f levels of uranium too high and the empty ones too low, so the real gap may be much wider than r²SCAN's.", "r²SCAN can choose the wrong magnetic order, or give one to a crystal that really has none."], "structure": {"cell": {"a": 7.251, "b": 12.567, "c": 6.987, "beta": 110.19}, "sites": [["Li", "2a", 0, 0, 0], ["Li", "4g", 0, 0.3313, 0], ["Ce", "2d", 0, 0.5, 0.5], ["U", "4h", 0, 0.1665, 0.5], ["Se", "4i", 0.2487, 0, 0.7595], ["Se", "8j", 0.2454, 0.1688, 0.2416]], "relaxed_in": "r²SCAN", "starting_structure": "a calculated one from the Alexandria database"}, "values": {"mean_charges_e": {"Li": 0.91, "Ce": 1.74, "U": 1.83, "Se": -1.36}, "mean_basin_volumes_Å3": {"Li": 4.2, "Ce": 21.2, "U": 22.2, "Se": 36.7}}, "ground_state": {"method": "r²SCAN", "program": "our DFT code", "energy_above_hull_meV_per_atom": 16, "magnetic_order": "antiferromagnetic", "kind_of_order_is_decided_in_this_method": false}, "run_times": {"this_property": ["Our DFT code, r²SCAN single point with Bader charges (24 atoms, 75 k-points, spin-polarised): 5.9 min on 16 vCPUs (Intel Xeon)."]}}